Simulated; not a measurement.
{"formula": "Ag14Mn2Se9", "space_group": "P-3", "property": "band gap", "method": {"name": "HSE06, without phonons or spin–orbit coupling", "program": "dft", "known_error": "In our tests HSE06 gave no result for about one crystal in 500."}, "notes": ["The remaining notes are on the crystal's structure and ground state.", "r²SCAN can give a metal moments that are too large, or that the real one lacks, and can choose the wrong order."], "caution": "The crystal's structure or ground state is in some doubt; see the notes after the results.", "structure": {"cell": {"a": 7.723, "c": 10.912}, "sites": [["Ag", "2c", 0, 0, 0.2526], ["Ag", "6g", 0.0057, 0.3076, 0.4169], ["Ag", "6g", 0.0357, 0.3521, 0.9192], ["Mn", "2d", "1/3", "2/3", 0.263], ["Se", "1a", 0, 0, 0], ["Se", "2d", "1/3", "2/3", 0.0301], ["Se", "6g", 0.0013, 0.6452, 0.3282]], "relaxed_in": "r²SCAN", "starting_structure": "a calculated one from the Alexandria database"}, "values": {"band_gap_eV": null}, "ground_state": {"method": "r²SCAN", "program": "dft", "energy_above_hull_meV_per_atom": 47, "band_gap_eV": 0.0, "magnetic_order": "antiferromagnetic"}, "notes_on_the_results": {"notes": ["HSE06 gave no result. It could not be settled whether the bands cross in HSE06.", "The remaining notes are on the crystal's structure and ground state.", "The ground state's bands, in r²SCAN, touch or overlap only slightly, and that functional can close a real gap."]}, "run_times": {"this_property": ["HSE06 single point with band energies, 3 runs (50 atoms, 4 k-points, spin-polarised): from 3.7 min (bands at 3 k-points) to 9.3 min (bands at 7 k-points) on 32 vCPUs (Intel Xeon), summing to 19 min.", "PBEsol+U single point, 2 runs (50 atoms, 4 k-points, spin-polarised): 15 to 27 s each on 16 vCPUs (Intel Xeon).", "PBEsol+U search for the lowest filling of the orbitals (50 atoms, 4 k-points, spin-polarised, light settings): 1.7 min on 16 vCPUs (Intel Xeon).", "Together these used 11 vCPU-hours."]}}